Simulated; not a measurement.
{"formula": "LiSrTa2O6(OH)", "space_group": "Ama2", "property": "quasiparticle band gap", "method": {"name": "G₀W₀ from r²SCAN, without phonons or spin–orbit coupling, but for the values that name the coupling", "program": "dft", "known_error": "In our tests on 47 oxides of early transition metals, G₀W₀ from r²SCAN was nearly always too wide: by 0.3 eV on average against ten band gaps, and by 1.2 against 37 edges of absorption. With Ti, V or Cr that is probably partly because our basis is incomplete."}, "notes": ["For the gap with spin–orbit coupling, each band edge is moved as the coupling moves it in r²SCAN.", "Excitons absorb light below this gap: by some tens of meV in a covalent semiconductor, by up to several tenths of an eV in an oxide, and by 1 to 4 eV where molecular ions or separate groups, such as NO₂⁻ or VO₄³⁻, hold them.", "The DFT code gives the quasiparticle levels, and our own scripts extrapolate them in plane waves and k-points and interpolate them onto a denser mesh of k-points.", "Coordinates of k are in the reciprocal axes of the conventional cell."], "caution": "Some of these results are doubtful; see the notes after them.", "values": {"band_gap_eV": 4.47, "gap_type": "indirect, but nearly direct", "valence_top_at": "Γ", "conduction_bottom_at": "zone-boundary point k = (0, 0, 1)", "least_direct_gap_eV": 4.49, "least_direct_gap_at": "Γ", "numerical_error_eV": 0.09, "quasiparticle_weight_at_valence_top": 0.76, "quasiparticle_weight_at_conduction_bottom": 0.82, "gap_between_the_same_states_in_r²SCAN_eV": 2.93, "gap_between_the_same_states_with_bare_exchange_eV": 12.8, "band_gap_with_spin_orbit_eV": 4.45, "least_direct_gap_with_spin_orbit_eV": 4.47}, "structure": {"cell": {"a": 5.562, "b": 5.531, "c": 18.736}, "sites": [["Li", "4a", 0, 0, 0], ["Sr", "4b", 0.25, 0.2483, 0.2437], ["Ta", "4b", 0.25, 0.2489, 0.6316], ["Ta", "4b", 0.25, 0.2478, 0.8587], ["O", "4a", 0, 0, 0.1239], ["O", "4a", 0, 0, 0.346], ["O", "4a", 0, 0, 0.6433], ["O", "4a", 0, 0, 0.8323], ["O", "4b", 0.25, 0.2054, 0.9539], ["O", "4b", 0.25, 0.2311, 0.5242], ["O", "4b", 0.25, 0.2863, 0.7351], ["H", "4b", 0.25, 0.0777, 0.4992]], "relaxed_in": "r²SCAN", "starting_structure": "a calculated one from the Materials Cloud three-dimensional crystals database, as copied in the data set Massive Atomic Diversity"}, "ground_state": {"method": "r²SCAN", "program": "dft", "energy_above_hull_meV_per_atom": 19, "band_gap_eV": 2.93, "band_gap_with_spin_orbit_eV": 2.91, "magnetic_order": "none"}, "notes_on_the_results": {"notes": ["Other k-points, in another valley or along a flat band, lie so near an edge in energy that whether the gap is direct is too close to tell. Taken at face value, the conduction band is 0.01 eV higher at Γ than at the zone-boundary point k = (0, 0, 1).", "In r²SCAN the conduction-band bottom is at Γ, where G₀W₀'s band is too near its own bottom to tell which is lower.", "On 15 k-points, with the screening and the empty bands cut off at 100 eV, G₀W₀'s gap is an unconverged 4.06 eV. Extrapolating the mesh, from 9 and 15 points, changes that by +0.01 eV. Extrapolating the basis, by runs with harder PAW files and cutoffs of up to 260 eV on a coarser mesh, and by a remainder that is fitted to higher cutoffs in small cells, changes it by +0.40 eV. An edge lies between the mesh's points, where the correction is interpolated. The numerical error is about ±0.09 eV, mostly from the basis."]}, "run_times": {"this_property": ["G₀W₀@r²SCAN quasiparticle energies with their ground state, 4 runs (24 atoms): from 24 s (4 k-points, 737 bands, 100 eV screening cutoff) to 3.3 min (15 k-points, 737 bands, 100 eV screening cutoff) on 4 vCPUs, summing to 6.3 min.", "G₀W₀@r²SCAN quasiparticle energies with their ground state (24 atoms, 4 k-points, 1,497 bands, 165 eV screening cutoff): 27 s on 16 vCPUs (AMD EPYC).", "G₀W₀@r²SCAN quasiparticle energies with their ground state (24 atoms, 4 k-points, 2,854 bands, 260 eV screening cutoff): 66 s on 60 vCPUs (Intel Xeon).", "r²SCAN single point with band energies (24 atoms, 36 k-points, bands at 7 k-points): 28 s on 4 vCPUs (Intel Xeon).", "r²SCAN+SOC single point with band energies (24 atoms, 36 k-points, with a search for the band edges over many further k-points): 26 s on 16 vCPUs (AMD EPYC).", "Together these used 1.8 vCPU-hours."]}}